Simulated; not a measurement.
{"formula": "Ca2AuZn4Si3", "space_group": "P-4m2", "property": "Bader charges", "method": {"name": "r²SCAN, with Bader's analysis of the density", "program": "our DFT code", "known_error": "In our tests on over 100 crystals, our DFT code's and VASP's mean charges of an element differed by 0.01 e in the median, and by about 0.3 e at most, in perchlorates, where our DFT code's match a calculation with all the electrons."}, "notes": ["Sites are numbered by element in the order of the structure's list, and are given only where an element's atoms differ by 0.05 e or more.", "A Bader charge is not an oxidation state: in a salt it's usually smaller, and in an alloy it also counts how the atoms share the space.", "Our own script averages the atoms' charges, and gives any maximum of the density on a bond between two like atoms of a non-metal or metalloid to those atoms.", "Electrons between the atoms, as in an electride, count as an atom's unless the density has a maximum there.", "The values leave out spin–orbit coupling."], "values": {"mean_charges_e": {"Ca": 1.41, "Au": -0.97, "Zn": 0.04, "Si": -0.67}, "charges_of_unlike_sites_e": {"Zn1": 0.1, "Zn2": 0.09, "Zn3": -0.01, "Si1": -0.25, "Si2": -0.88}, "mean_basin_volumes_Å3": {"Ca": 13.8, "Au": 24.3, "Zn": 15.7, "Si": 22.0}}, "structure": {"cell": {"a": 4.103, "c": 10.743}, "sites": [["Ca", "2g", 0, 0.5, 0.2522], ["Au", "1a", 0, 0, 0], ["Zn", "1c", 0.5, 0.5, 0.5], ["Zn", "1d", 0, 0, 0.5], ["Zn", "2g", 0, 0.5, 0.857], ["Si", "1b", 0.5, 0.5, 0], ["Si", "2g", 0, 0.5, 0.6351]], "relaxed_in": "r²SCAN", "starting_structure": "a calculated one from the Alexandria database"}, "ground_state": {"method": "r²SCAN", "program": "our DFT code", "energy_above_hull_meV_per_atom": 66, "magnetic_order": "none"}, "run_times": {"this_property": ["Our DFT code, r²SCAN single point with Bader charges (10 atoms, 486 k-points): 38 s on 4 vCPUs (AMD EPYC)."]}}